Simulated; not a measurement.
{"formula": "Y5Si2Bi", "space_group": "I4/mcm", "property": "Bader charges", "method": {"name": "r²SCAN, with Bader's analysis of the density", "program": "our DFT code", "known_error": "In our tests on over 100 crystals, our DFT code's and VASP's mean charges of an element differed by 0.01 e in the median, and by about 0.3 e at most, in perchlorates, where our DFT code's match a calculation with all the electrons."}, "notes": ["Sites are numbered by element in the order of the structure's list, and are given only where an element's atoms differ by 0.05 e or more.", "A Bader charge is not an oxidation state: in a salt it's usually smaller, and in an alloy it also counts how the atoms share the space.", "Our own script averages the atoms' charges, and gives any maximum of the density on a bond between two like atoms of a non-metal or metalloid to those atoms.", "Electrons between the atoms, as in an electride, count as an atom's unless the density has a maximum there.", "The values leave out spin–orbit coupling."], "caution": "The crystal's structure or ground state is in some doubt; see the notes after the results.", "values": {"mean_charges_e": {"Y": 1.37, "Si": -2.25, "Bi": -2.11}, "charges_of_unlike_sites_e": {"Y1": 1.43, "Y2": 1.36}, "mean_basin_volumes_Å3": {"Y": 19.3, "Si": 32.9, "Bi": 45.5}, "electrons_outside_the_atoms_per_formula_unit": 0.27}, "structure": {"cell": {"a": 7.852, "c": 13.687}, "sites": [["Y", "4c", 0, 0, 0], ["Y", "16l", 0.1562, 0.6562, 0.1383], ["Si", "8h", 0.3522, 0.8522, 0], ["Bi", "4a", 0, 0, 0.25]], "relaxed_in": "r²SCAN", "starting_structure": "a calculated one from the Alexandria database"}, "ground_state": {"method": "r²SCAN", "program": "our DFT code", "energy_above_hull_meV_per_atom": 27, "magnetic_order": "ferromagnetic"}, "notes_on_the_results": {"notes": ["The density has maxima away from the nuclei, whose 0.27 electrons per formula unit belong to no atom.", "The remaining notes are on the crystal's structure and ground state.", "DFT often gives a metal weak moments that the real one lacks, so this one's may not be real."]}, "run_times": {"this_property": ["Our DFT code, r²SCAN single point with Bader charges (16 atoms, 245 k-points, spin-polarised): 42 s on 16 vCPUs (AMD EPYC)."]}}